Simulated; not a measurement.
{"formula": "La2Pt4Si3Sb", "space_group": "P-4m2", "property": "relaxed structure and formation energy", "method": {"name": "r²SCAN", "program": "our DFT code", "known_error": "On alloys and other crystals with few anions or none in our tests, it missed measured formation enthalpies by 0.05 eV per atom and volumes by 1.5% on average. Its competing phases and elements may have used any of our builds. Put on one zero, their energies agreed within 0.13 meV per atom in nine of ten, but about one magnetic run in fifty ended in another state."}, "notes": ["A learned potential took the relaxation's first steps, and DFT finished it. No distortion of lower symmetry was looked for, except any that an order of spins or orbitals brings, so the crystal may be unstable against one.", "The values with spin–orbit coupling rest on a further run, with no atom moved. All the others leave it out. In our tests on six compounds, our DFT code and VASP differed by 0.01 eV per atom on average in the coupling's effect on the formation energy.", "The hull is built from a list of measured and predicted phases of these elements, in the same method. Most of those were relaxed by a learned potential and then loosely by DFT, which in a few left the potential's cell as it was.", "In our tests the cohesive energies of 22 transition metals missed by 0.4 eV per atom on average, and a compound carries its elements' errors in proportion.", "The states at the Fermi level are averaged over about 0.1 eV.", "A label such as Pt1 counts that element's sites, in the structure's order.", "Our list of phases has no other structure of this formula, so none was compared."], "values": {"formation_energy_eV_per_atom": -1.072, "energy_above_hull_meV_per_atom": 83, "cohesive_energy_eV_per_atom": 5.79, "band_gap_eV": 0.0, "states_at_fermi_level_per_eV_per_atom": 0.52, "unenhanced_sommerfeld_coefficient_mJ_per_K2_per_mol_of_atoms": 1.22, "density_g_per_cm3": 10.79, "volume_Å3_per_atom": 19.45, "magnetic_order": "none", "formation_energy_with_spin_orbit_eV_per_atom": -1.057, "band_gap_with_spin_orbit_eV": 0.0, "states_at_fermi_level_with_spin_orbit_per_eV_per_atom": 0.52, "dimensions_of_bonding": 3, "is_polar": false, "nearest_neighbours_Å": {"Pt–Si": 2.43, "Pt–Sb": 2.6, "La–Pt": 3.29}, "neighbours": {"La": "8 Pt (4 at 3.29 and 4 at 3.33 Å), 6 Si (4 at 3.34 and 2 at 3.40 Å) and 2 Sb at 3.40 Å [1 more Si at 3.66 Å]", "Pt1 and Pt2": "4 Si at 2.51 Å, 4 Pt at 3.11 Å and 4 La at 3.29 Å", "Pt3": "3 Si (1 at 2.43 and 2 at 2.60 Å), 2 Sb at 2.60 Å and 4 La at 3.33 Å", "Si1": "4 Pt at 2.60 Å, 4 Sb at 3.11 Å and 4 La at 3.40 Å [distorted cuboctahedron]", "Si2": "5 Pt (1 at 2.43 and 4 at 2.51 Å) and 4 La at 3.34 Å [1 more La at 3.66 Å]", "Sb": "4 Pt at 2.60 Å, 4 Si at 3.11 Å and 4 La at 3.40 Å"}, "shortest_distances_of_other_pairs_Å": {"Si–Si": 3.95}, "lowest_mixture_of_other_formulas": [{"formula": "LaPt2Si2", "space_group": "P4/nmm", "share_of_atoms": 0.698, "formation_energy_eV_per_atom": -1.189, "structure_is_from": "the Materials Project"}, {"formula": "LaPtSb", "space_group": "P6_3mc", "share_of_atoms": 0.164, "formation_energy_eV_per_atom": -1.339, "structure_is_by_analogy": true}, {"formula": "La3Pt23Si11", "space_group": "Fm-3m", "share_of_atoms": 0.07, "formation_energy_eV_per_atom": -0.992, "structure_is_by_analogy": true}, {"formula": "PtSb2", "space_group": "Pa-3", "share_of_atoms": 0.068, "formation_energy_eV_per_atom": -0.53, "structure_is_from": "the Materials Project"}], "energy_above_that_mixture_meV_per_atom": 83}, "structure": {"cell": {"a": 4.394, "c": 10.077}, "sites": [["La", "2g", 0, 0.5, 0.2428], ["Pt", "1a", 0, 0, 0], ["Pt", "1b", 0.5, 0.5, 0], ["Pt", "2g", 0, 0.5, 0.6382], ["Si", "1c", 0.5, 0.5, 0.5], ["Si", "2g", 0, 0.5, 0.8792], ["Sb", "1d", 0, 0, 0.5]], "relaxed_in": "r²SCAN", "before_relaxation": {"source": "a calculated one from the Alexandria database", "space_group": "P-4m2", "cell": {"a": 4.413, "c": 10.105}, "sites": [["La", "2g", 0, 0.5, 0.2418], ["Pt", "1a", 0, 0, 0], ["Pt", "1b", 0.5, 0.5, 0], ["Pt", "2g", 0, 0.5, 0.6388], ["Si", "1c", 0.5, 0.5, 0.5], ["Si", "2g", 0, 0.5, 0.8785], ["Sb", "1d", 0, 0, 0.5]]}}, "notes_on_the_results": {"notes": ["The formation energy is relative to double hcp La, fcc Pt, diamond Si and rhombohedral Sb.", "No lower state came from starting with parallel or opposed spins."]}, "run_times": {"relaxation_and_ground_state": ["The learned potential PET-MAD, first guess at the structure, which DFT may not use (10 atoms): 18 s on 4 vCPUs (AMD EPYC).", "Our DFT code, r²SCAN single point, 9 runs (10 atoms): from 9 s (196 k-points, light settings) to 26 s (432 k-points) on 4 vCPUs (AMD EPYC), summing to 2.8 min.", "Our DFT code, r²SCAN single point, 3 runs (20 atoms, spin-polarised, light settings): from 20 s (98 k-points) to 36 s (128 k-points) on 16 vCPUs (AMD EPYC), summing to 76 s.", "Our DFT code, r²SCAN relaxation (10 atoms, 196 k-points, 4 steps): 25 s on 4 vCPUs (AMD EPYC).", "Our DFT code, r²SCAN relaxation (10 atoms, 432 k-points, 4 steps): 14 s on 16 vCPUs (AMD EPYC).", "Our DFT code, r²SCAN single point with band energies (10 atoms, 256 k-points, bands at 126 k-points): 12 s on 16 vCPUs (AMD EPYC).", "Our DFT code, r²SCAN single point with density of states (10 atoms, 147 k-points, 1,176-point k-mesh for the density of states): 13 s on 16 vCPUs (AMD EPYC).", "Our DFT code, r²SCAN+SOC single point with density of states (10 atoms, 147 k-points, 1,176-point k-mesh for the density of states): 37 s on 16 vCPUs (AMD EPYC).", "Together these used 54 vCPU-minutes."]}}